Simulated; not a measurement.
{"formula": "Ce3Pm4SmN8", "space_group": "R-3m", "property": "magnetic ground state among collinear orders", "method": {"name": "r²SCAN", "program": "our DFT code", "known_error": "On compounds of Ce, Yb and the actinides in our tests, it told rightly whether a magnet has a net moment or is an antiferromagnet in 29 of 41, and gave moments to 30 of 43 that have no magnetic order. Its competing phases and elements may have used any of our builds. Put on one zero, their energies agreed within 0.13 meV per atom in nine of ten, but about one magnetic run in fifty ended in another state."}, "notes": ["The moments are spins alone, and a site's is that within a sphere whose radius is about 0.4 of its atom's shortest bond.", "Pm and Sm are calculated as trivalent, with their 4f electrons held in the core, so those moments and levels are left out. Their PAW files are pslibrary's, regenerated with an added f projector that was set by agreement with VASP.", "r²SCAN leaves the 4f electron of trivalent Ce at the Fermi level, which can make an insulator a metal. A partly filled 4f shell has several states in r²SCAN, and a calculation can end in one that is up to 0.1 eV per atom above the lowest.", "r²SCAN can give a metal moments that are too large, or that the real one lacks, and can choose the wrong order.", "The moment on Ce is the spin alone, without the orbital moment, which opposes the spin and is usually larger."], "caution": "Some of these results are doubtful; see the notes after them.", "structure": {"cell": {"a": 7.182, "c": 17.603}, "sites": [["Ce", "9d", 0.5, 0, 0.5], ["Pm", "3a", 0, 0, 0], ["Pm", "9e", 0.5, 0, 0], ["Sm", "3b", 0, 0, 0.5], ["N", "6c", 0, 0, 0.2478], ["N", "18h", 0.1652, 0.8348, 0.0856]], "relaxed_in": "r²SCAN", "starting_structure": "a calculated one from the Alexandria database"}, "values": {"magnetic_order_without_the_4f_moments_of_Pm_and_Sm": "antiferromagnetic", "kind_of_order_is_decided_in_this_method": false, "net_moment_without_the_4f_moments_of_Pm_and_Sm_μB_per_formula_unit": 0.0, "site_moments_without_the_4f_moments_of_Pm_and_Sm_μB": {"Ce": [0.47, -0.47]}, "list_of_orders": [{"order": "the ground state's order (spins opposed in none of the Ce–Ce pairs at 3.59 Å and half at 6.22 Å)", "energy_meV_per_magnetic_atom": -0.3}, {"order": "parallel spins", "energy_meV_per_magnetic_atom": 0}, {"order": "spins opposed in 1/3 of the Ce–Ce pairs at 3.59 Å and half at 6.22 Å", "energy_meV_per_magnetic_atom": 7.8}, {"order": "spins opposed in 2/3 of the Ce–Ce pairs at 3.59 Å and half at 6.22 Å", "energy_meV_per_magnetic_atom": 15.6}]}, "ground_state": {"method": "r²SCAN", "program": "our DFT code", "energy_above_hull_meV_per_atom": 0}, "notes_on_the_results": {"notes": ["By their coarse meshes of k-points, the list's energies can be several meV off.", "The magnetic order is undecided, since the lowest states are too close to rank with confidence. One of them has a net moment of 1.7 μB per formula unit, and the values are for another. Spins are parallel out to 3.59 Å, and opposed in half of the Ce–Ce pairs at 6.22 Å and in half at 7.18 Å. The spins form alternating (001) layers, 5.9 Å apart.", "This is the lowest state found from eight collinear starts. The list's distances and energies, per Ce, are from rougher runs with fewer k-points, on the structure relaxed from parallel spins. With the full k-points, and relaxed only where that promised a gain, this state lies 0.8 meV per Ce below parallel spins. Relaxing this order promised next to no gain, so its structure is the one to which the parallel start relaxed. The list leaves out further states, from +17.4 up."]}}